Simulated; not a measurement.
{"formula": "TmMgSn", "space_group": "I4/mmm", "property": "Seebeck coefficient against doping and temperature", "of": {"carriers": "electrons"}, "method": {"name": "Boltzmann equation at a constant relaxation time, on HSE06's bands without spin–orbit coupling, as our own script fitted them to its levels and r²SCAN's", "program": "Our DFT code and BoltzTraP2 26.3.1", "known_error": "In our tests on five undoped semimetals at 300 K, it had the wrong sign in two, and missed the measured coefficients by 8 to 79 μV/K, while it gave another, Fe₂VAl, a false gap of about 1 eV. In later tests with our DFT code on ScAs and WSi₂, whose bands overlap by over 1 eV, it had the right signs, and missed their small coefficients by up to 7 μV/K. Our only test on a doped crystal whose bands overlap by over 0.1 eV in r²SCAN was Cu₃SbSe₄, which is really a semiconductor, and there it missed measured coefficients by up to 370 μV/K. Those tests were with spin–orbit coupling."}, "notes": ["Each mass is that of one parabolic band with as many electrons and the same conductivity or Seebeck coefficient. Those are of the electrons alone, and count the undoped crystal's own among them.", "The values without an axis are for grains of all orientations side by side.", "While one sign of carrier conducts, the coefficient depends on how the relaxation time changes with energy, and not on its length. The second set of values has scattering in proportion to the density of states, which in doped crystals missed measurements by more, nearly always falling short, and sometimes had the wrong sign. Among undoped semimetals it had the measured sign in CoSi, NbP, NbAs, TaAs and ScAs, but on r²SCAN's bands not in Fe₂VAl.", "Doping only moves the Fermi level in the static crystal's bands, which is crude at 10²¹ per cm³. Phonon drag and polarons are left out, and whether the crystal can be so doped or so heated isn't calculated.", "The remaining notes are on the crystal's structure and ground state.", "Tm is calculated as trivalent, with its 4f electrons held in the core, so their moment and levels are left out. Its PAW file is pslibrary's, regenerated with an added f projector that was set by agreement with VASP.", "The ground state's values with spin–orbit coupling are our DFT code's without it, plus the changes that VASP finds in r²SCAN, since our DFT code can't add it with our PAW files that hold 4f electrons in the core."], "caution": "Some of these results are doubtful; see the notes after them.", "structure": {"cell": {"a": 4.341, "c": 15.713}, "sites": [["Tm", "4e", 0, 0, 0.1667], ["Mg", "4c", 0, 0.5, 0], ["Sn", "4e", 0, 0, 0.3627]], "relaxed_in": "r²SCAN", "starting_structure": "a calculated one from the Materials Project"}, "values": {"net_doping_per_cm3": [1e+18, 1e+19, 1e+20, 1e+21], "seebeck_coefficient_microvolt_per_K": {"300 K": [0, 0, 0, -4], "600 K": [-1, -1, -1, -3], "900 K": [-1, -1, -1, -2]}, "seebeck_coefficient_with_scattering_by_density_of_states_microvolt_per_K": {"300 K": [6, 6, 4, -2], "600 K": [7, 7, 6, 0], "900 K": [5, 5, 5, -1]}, "seebeck_coefficient_by_axis_microvolt_per_K": {"a": {"300 K": [2, 2, 1, -3], "600 K": [1, 1, 1, -1], "900 K": [2, 2, 2, 0]}, "c": {"300 K": [-7, -7, -7, -5], "600 K": [-12, -12, -12, -10], "900 K": [-15, -15, -15, -13]}}, "conductivity_over_relaxation_time_1e18_per_ohm_m_s": {"300 K": [230, 230, 230, 230], "600 K": [230, 230, 230, 230], "900 K": [230, 230, 230, 230]}, "conductivity_over_relaxation_time_by_axis_1e18_per_ohm_m_s": {"a": {"300 K": [280, 280, 280, 290], "600 K": [290, 290, 290, 290], "900 K": [290, 290, 290, 290]}, "c": {"300 K": [110, 110, 120, 120], "600 K": [110, 110, 120, 120], "900 K": [110, 110, 110, 120]}}, "undoped_seebeck_coefficient_microvolt_per_K": {"300 K": 1, "600 K": -1, "900 K": -1}, "undoped_seebeck_coefficient_with_scattering_by_density_of_states_microvolt_per_K": {"300 K": 6, "600 K": 7, "900 K": 5}, "undoped_seebeck_coefficient_by_axis_microvolt_per_K": {"a": {"300 K": 2, "600 K": 1, "900 K": 2}, "c": {"300 K": -7, "600 K": -12, "900 K": -15}}, "undoped_conductivity_over_relaxation_time_1e18_per_ohm_m_s": {"300 K": 230, "600 K": 230, "900 K": 230}, "undoped_conductivity_over_relaxation_time_by_axis_1e18_per_ohm_m_s": {"a": {"300 K": 280, "600 K": 290, "900 K": 290}, "c": {"300 K": 110, "600 K": 110, "900 K": 110}}, "undoped_carriers_of_each_sign_per_cm3": {"300 K": 2.2e+21, "600 K": 2.2e+21, "900 K": 2.2e+21}, "fermi_level_above_the_conduction_band_bottom_eV": {"300 K": [0.72, 0.72, 0.73, 0.81], "600 K": [0.72, 0.72, 0.73, 0.81], "900 K": [0.72, 0.72, 0.73, 0.81]}, "conductivity_mass_in_electron_masses": {"300 K": [0.54, 0.54, 0.54, 0.57], "600 K": [0.54, 0.54, 0.54, 0.57], "900 K": [0.55, 0.55, 0.55, 0.57]}, "seebeck_mass_in_electron_masses": {"300 K": [0.72, 0.72, 0.73, 0.76], "600 K": [0.71, 0.71, 0.72, 0.74], "900 K": [0.71, 0.71, 0.71, 0.74]}, "highest_power_factor_over_relaxation_time_1e10_W_per_m_K2_s": {"300 K": 0.31, "600 K": 0.17, "900 K": 0.082}, "doping_at_that_power_factor_per_cm3": {"300 K": 9e+20, "600 K": 9e+20, "900 K": 1e+21}, "seebeck_coefficient_at_that_power_factor_microvolt_per_K": {"300 K": -4, "600 K": -3, "900 K": -2}, "overlap_of_these_bands_eV": 1.35}, "ground_state": {"method": "r²SCAN", "program": "our DFT code", "energy_above_hull_meV_per_atom": 0, "magnetic_order_without_4f_moments": "none"}, "notes_on_the_results": {"notes": ["The bands are r²SCAN's, corrected by a fit to HSE06's own levels at 80 k-points. Near the edges the fit misses a point that is left out of it by about 9 meV, on average.", "The bands have an overlap of 1.35 eV, against an overlap of 1.20 eV in r²SCAN. A narrow gap or an overlap can change much with the method, and these results with it. The 4f electrons of Tm are held in the core. That leaves out their moments, which would scatter the carriers, and their levels, which may lie in the gap and trap them.", "Within 0.3 eV of their bottom, the conduction bands have minima at the zone-boundary point k = (0.5, 0.5, 0) (2 valleys). Here k is in the reciprocal axes of the conventional cell. Valleys with a barrier of under 15 meV between them count as one.", "These bands leave out spin–orbit coupling, which our DFT code can't give with the PAW files that we made to hold 4f in the core. It would change the coefficient wherever it splits or moves a band's edge. In VASP's r²SCAN, the bands have an overlap of 1.18 eV with it, and an overlap of 1.19 eV without.", "BoltzTraP2 interpolated the bands from 672 k-points that symmetry leaves distinct, and misses further points in and around the overlap by about 6 meV.", "If the real crystal has a gap, even HSE06 may leave it too narrow or closed, since the structure was relaxed without one, which can move the bonds that set it.", "The undoped crystal's own electrons and holes change the coefficient by 10 μV/K or more up to 10²¹ per cm³ at 300 K, up to 10²¹ at 600 K and up to 10²¹ at 900 K, and the second set's often at heavier doping and lower temperature too. Those values hang on the overlap, and on giving electrons and holes the same relaxation time.", "The undoped values hang on the overlap, and the coefficient above all on the assumption that electrons and holes have the same relaxation time. At 600 and 900 K the two sets disagree even in its sign, so the bands alone don't settle it.", "The highest power factor is sought among the dopings of 10¹⁷ to 10²¹ per cm³ that give the coefficient the carriers' own sign, and leave the Fermi level within 0.5 eV of the overlap. At 900 K it is still rising at one of those limits. At 300, 600 and 900 K its coefficient is under 100 μV/K in size, so the carriers' own conduction of heat would leave a poor thermoelectric.", "The remaining notes are on the crystal's structure and ground state.", "Learned potentials relaxed some other structures of this formula and put them higher, and DFT didn't calculate them, so one may still be lower."]}, "run_times": {"this_property": ["Our DFT code, r²SCAN single point with band energies, 5 runs (6 atoms, 400 k-points): from 10 s (bands at 2 k-points) to 26 s (bands at 177 k-points) on 4 vCPUs (AMD EPYC), summing to 76 s.", "Our DFT code, r²SCAN single point with band energies, 2 runs (6 atoms, 400 k-points): 8 s (bands at 255 k-points) and 10 s (bands at 250 k-points) on 16 vCPUs (AMD EPYC).", "Gaussian-process model of a hybrid's correction to the bands, 4 runs: 1 to 2 s each on 4 vCPUs (Intel Xeon), summing to 6 s.", "Our DFT code, HSE06 single point with band energies, 3 runs (6 atoms, 75 k-points, light settings): from 2.6 min (bands at 20 k-points) to 4.0 min (bands at 28 k-points) on 16 vCPUs (AMD EPYC), summing to 9.5 min.", "BoltzTraP2, band interpolation and Boltzmann transport (6 atoms, 10 bands, 672 irreducible k-points): 25 s on 4 vCPUs (AMD EPYC).", "BoltzTraP2, band interpolation and search for valleys (6 atoms, 10 bands, 672 irreducible k-points): 12 s on 4 vCPUs (Intel Xeon).", "Together these used 2.7 vCPU-hours."]}}